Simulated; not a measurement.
{"formula": "Ba6As3P", "space_group": "P2_1/c", "property": "surface energy and band edges", "of": {"face": "(0 0 1)", "termination": "half a plane of Ba2As2, with 2 Ba at 2.02 Å beneath it as cut"}, "method": {"name": "r²SCAN+rVV10 on a slab, with HSE06 for the band edges that are marked so", "program": "dft", "known_error": "In our tests on ten faces, ionisation energies were on average 0.4 eV off in HSE06 and 0.8 in r²SCAN, and up to 1.1 and 1.7 too low (MgO), and seven faces' affinities 0.3 and 0.4 eV off on average, and up to 0.9 and 1.2; the surface energy is untested."}, "notes": ["The band edges are the crystal's own, and leave out the face's states in the gap.", "The cut leaves half of one plane on each side, and a face that ends in a whole plane can have very different values.", "The cut breaks 8.6 Ba–As (3.27 to 3.72 Å) and 2.9 Ba–P (3.17 Å) bonds per nm², besides 2.9 Ba–As (4.21 Å) contacts, for the two new faces together.", "The slab is bare and stoichiometric. A learned potential (PET-OMat) chose its cut and starting positions, from which r²SCAN+rVV10 relaxed it, with its middle held. A reconstruction may have been missed."], "caution": "Some of these results are doubtful; see the notes after them.", "structure": {"cell": {"a": 8.101, "b": 8.629, "c": 13.994, "beta": 125.21}, "sites": [["Ba", "4e", 0.1012, 0.0836, 0.2528], ["Ba", "4e", 0.2619, 0.6833, 0.0746], ["Ba", "4e", 0.3931, 0.1871, 0.074], ["As", "2a", 0, 0, 0], ["As", "4e", 0.2775, 0.077, 0.7508], ["P", "2d", 0.5, 0, 0.5]], "relaxed_in": "r²SCAN+rVV10", "starting_structure": "a calculated one from the Alexandria database", "slab": {"atoms": 40, "thickness_A": 22.9, "surface_cell": {"a": 8.1, "b": 8.63, "gamma": 90.0}}}, "values": {"surface_energy_J_per_m2": 0.76, "ionisation_energy_eV": 2.7, "electron_affinity_eV": 1.74, "ionisation_energy_hse06_eV": 2.9, "electron_affinity_hse06_eV": 1.6, "gap_at_face_eV": 0.75, "empty_surface_states_below_conduction_bottom_eV": 0.22, "tensile_surface_stress_averaged_over_directions_N_per_m": -0.2, "outer_atoms_move_out_from_slab_middle_A": {"As": -0.6, "Ba": 0.04}}, "ground_state": {"method": "r²SCAN+rVV10", "program": "dft", "energy_above_hull_meV_per_atom": 61, "magnetic_order": "none"}, "notes_on_the_results": {"notes": ["Another cut of this face, which the learned potential puts about as low or lower, wasn't calculated to the end or failed a check.", "The remaining notes are on the crystal's structure and ground state.", "At its size, the gap in r²SCAN+rVV10 is typically 20 to 40% too narrow, by our tests, and can be under half the real one."]}, "run_times": {"this_property": ["The learned potential PET-OMat, first guess at the structure, which DFT may not use (20 atoms): 8 s on 4 vCPUs (Intel Xeon).", "The learned potential PET-OMat, screening and relaxations of candidate slabs, 3 runs (at most 128 atoms): from 74 s (1 face) to 11 min (12 faces) on 16 vCPUs, summing to 14 min.", "r²SCAN+rVV10 relaxation in a fixed cell, 5 runs (cell with vacuum): from 18 s (20 atoms, 9 k-points, 5 steps) to 99 s (60 atoms, 6 k-points, 9 steps) on 16 vCPUs (AMD EPYC), summing to 4.4 min.", "r²SCAN+rVV10 single point, 11 runs: from 14 s (20 atoms, 16 k-points, cell with vacuum) to 2.6 min (40 atoms, 49 k-points, cell with vacuum) on 16 vCPUs, summing to 9.4 min.", "r²SCAN+rVV10 single point (20 atoms, 4 k-points, cell with vacuum): 23 s on 4 vCPUs (AMD EPYC).", "r²SCAN+rVV10 single point with band energies, 4 runs: from 12 s (20 atoms, 24 k-points, bands at 1 k-point) to 2.6 min (60 atoms, 12 k-points, bands at 17 k-points, cell with vacuum) on 16 vCPUs (AMD EPYC), summing to 4.3 min.", "HSE06 single point with band energies (20 atoms, 12 k-points, bands at 2 k-points): 29 s on 32 vCPUs (AMD EPYC).", "HSE06 single point (20 atoms, 4 k-points, cell with vacuum): 28 s on 16 vCPUs (AMD EPYC).", "Together these used 9.0 vCPU-hours.", "These runs were for 4 cuts of its faces together."]}}